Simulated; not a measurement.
{"formula": "Ta3W", "space_group": "R-3m", "property": "optical response and colour of a metal", "method": {"name": "r²SCAN", "program": "dft", "known_error": "In our tests on 21 metals, its reflectance near 633 nm missed the measured one by 4 percentage points in the median, but by 19 to 28 in copper, TiN and AuAl₂, and in an earlier test by 38 in VN."}, "notes": ["The spectrum is that of independent particles, without local fields or spin–orbit coupling. The free electrons' damping isn't calculated, but taken as 0.1 eV. The transitions between bands are smeared by 0.1 eV, and their lifetimes, which would smooth peaks and dips, are left out.", "A reflectance is a flat surface's at normal incidence, and the colour is that of its mirror reflection in daylight. They and ε are means over polarisations. The film is free-standing and has that mean ε, and the sunlight is AM1.5G. The sphere is far smaller than the wavelength, and a value for a range is a mean over photon energy.", "The lowest plasmon is taken as the first energy at which ε₁ rises through zero with an ε₂ under 2, or under 5 if that zero is sharp. The strongest peak of energy loss can lie far higher. Over 8 eV ε₁ often grazes zero, so the plasmon can be many eV wide, and another zero could have counted. Its energy hasn't been tested against measurement."], "caution": "The crystal's structure or ground state is in some doubt; see the notes after the results.", "structure": {"cell": {"a": 9.216, "c": 2.836}, "sites": [["Ta", "9d", 0.5, 0, 0.5], ["W", "3b", 0, 0, 0.5]], "relaxed_in": "r²SCAN", "starting_structure": "a calculated one from the Alexandria database"}, "values": {"unscreened_plasma_energy_of_free_electrons_eV": 8.01, "least_unscreened_plasma_energy_over_polarisations_eV": 7.85, "polarisation_of_plasmon_and_onset": "none, as they are those of the mean ε", "lowest_plasmon_eV": 23.52, "interband_onset_eV": null, "reflectance_percent": {"450 nm": 48, "550 nm": 48, "633 nm": 48, "650 nm": 48}, "permittivity_at_633_nm": {"ε1": 0.6, "ε2": 14}, "interband_ε2": {"0.5 eV": 38, "0.75 eV": 13, "1 eV": 7.5, "1.25 eV": 6.8, "1.5 eV": 8.0, "2 eV": 14, "3 eV": 17, "5 eV": 16}, "colour_CIELAB": {"L*": 75, "a*": 0, "b*": 0, "C*": 0}, "sunlight_absorbed_by_an_opaque_piece_percent": 34, "daylight_through_a_10_nm_film_percent": 28, "width_of_hyperbolic_range_eV": 0.0, "absorption_of_a_small_sphere_in_water_um2_per_um3": {"400 to 700 nm": 14, "700 to 1350 nm": 6.2}, "mean_interband_ε2_from_800_to_2500_nm": 12}, "ground_state": {"method": "r²SCAN", "program": "dft", "energy_above_hull_meV_per_atom": 36, "magnetic_order": "none"}, "notes_on_the_results": {"notes": ["The free electrons' plasma energy is 8.01 eV (8.1 across c and 7.8 along c). The mean ε₁ first rises through zero at 1.91 eV, but with an ε₂ of 14 that is too damped to count as a plasmon. The lowest zero that is sharp, or has little loss, is the plasmon at 23.52 eV.", "Up to 8 eV, the mean ε₂ of the transitions between bands has local peaks of 17 at 3.4 eV and 20 at 5.8 eV. It is already over 1 at 0.3 eV, the lowest energy that is looked at, so no onset is given. A clear window, in which it stays under 1 just above the plasmon, is looked for only where the plasmon lies under 5 eV.", "Between 0.5 and 5 eV, a small sphere of it in water absorbs with its most prominent peak at 4.32 eV, where its cross-section for each volume is 33 μm² per μm³ and ε is 1.3 + 12i for the polarisation that absorbs most. The sphere's plasmon needs ε₁ near −3.5 and a small ε₂.", "From 3.78 eV to 3.97 eV, ε₁ is negative for one polarisation and positive for another, and that is the widest of several such stretches. But to count as hyperbolic it has to be larger in size than ε₂ in both, and no such range is 0.05 eV wide. Within that stretch it comes nearest at 3.86 eV, where ε is 0.14 + 14i across c and −0.16 + 14i along c.", "The remaining notes are on the crystal's structure and ground state.", "The crystal lies 36 meV per atom above another structure of this formula, one from Alexandria in space group Immm."]}, "run_times": {"this_property": ["r²SCAN single point with independent-particle optics (4 atoms, 1,024 k-points, 42 empty bands): 13 min on 4 vCPUs (AMD EPYC)."]}}